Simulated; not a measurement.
{"formula": "Ba2Pt6ZnSn", "space_group": "C2/m", "property": "Mössbauer parameters", "of": {"nucleus": "119Sn"}, "method": {"name": "r²SCAN", "program": "dft", "known_error": "In our tests its isomer shifts missed 27 measured ones by 0.12 mm/s on average, and its splittings were typically a quarter off, and too large for tin(II)."}, "notes": ["The parameters are for atoms at rest. Velocities are for the γ ray of 23.87 keV. The splitting has the sign of eQVzz, for the excited level's tabulated quadrupole moment Q of −132 mb (Stone, IAEA, INDC(NDS)-0833, 2021).", "The isomer shift is against CaSnO₃ or SnO₂, from the density at the nucleus by a straight line that is fitted to the measured shifts of 27 sites. How well it ranks similar crystals hasn't been tested.", "Spin–orbit coupling is left out, which can move the gradients at and beside Pt and Sn. In our tests it moved some heavy elements' by next to nothing, and Bi's in Bi₂Se₃ by over half."], "values": {"sites": {"Sn": {"isomer_shift_mm_per_s": 1.52, "quadrupole_splitting_mm_per_s": 1.55, "Vzz_1e21_V_per_m2": -18.5, "asymmetry": 0.28, "Vzz_axis": "at 35° to its shortest bond (to Pt)"}}}, "structure": {"cell": {"a": 12.706, "b": 5.596, "c": 8.709, "beta": 132.21}, "sites": [["Ba", "4i", 0.2594, 0, 0.7075], ["Pt", "4i", 0.2469, 0, 0.1012], ["Pt", "8j", 0.0257, 0.2414, 0.7753], ["Zn", "2a", 0, 0, 0], ["Sn", "2d", 0, 0.5, 0.5]], "relaxed_in": "r²SCAN", "starting_structure": "a calculated one from the Alexandria database"}, "ground_state": {"method": "r²SCAN", "program": "dft", "energy_above_hull_meV_per_atom": 80, "magnetic_order": "none"}, "notes_on_the_results": {"notes": ["By Löwdin's projections, Sn's valence shell holds 1.36 s and 2.78 p electrons, of which the p orbital along the axis of Vzz holds 1.07 electrons, and the two across it 0.86 each on average. These counts move charge from anions to cations, so they compare only between sites with like neighbours, and to about 0.03 electron. In our tests such counts followed large changes of a gradient, but not always those of about 10%. In a few test crystals an s electron was worth about +3.6 mm/s of shift, and a p electron −0.4."]}, "run_times": {"this_property": ["r²SCAN single point with electric field gradients, 2 runs (10 atoms): 34 s (864 k-points) and 78 s (2,025 k-points) on 16 vCPUs (Intel Xeon).", "r²SCAN single point (10 atoms, 384 k-points): 23 s on 16 vCPUs (Intel Xeon).", "Together these used 36 vCPU-minutes."]}}